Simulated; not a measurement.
{"title": "2 P (top layer) → P₂(g) + a dimer vacancy, at the two atoms of one dimer (bare P and bare P) on Ge(001)-2×1, with its top layer of P", "sort": "desorption of a group V dimer", "process": "epitaxy on Ge from the vapour, or its doping, pretreatment or contamination", "equation": "2 P (top layer) → P₂(g) + a dimer vacancy", "surface": "Ge(001)-2×1, with its top layer of P: rows of dimers, eight to a cell. It is clean. The site is the two atoms of one dimer (P and P), which are bare.", "series": [{"series": "desorption of a group V dimer, as the crystal changes (reaction: 2 P (top layer) → P₂(g) + a dimer vacancy; face: (001)-2×1; cover of the other sites: none; top layers: one whole layer of the element that leaves; at the two atoms of one dimer (bare P and bare P))", "what_changes": "the crystal", "here": "Ge"}, {"series": "desorption of a group V dimer, as the reaction changes (crystal: Ge; face: (001)-2×1; cover of the other sites: none; site: the two atoms of one dimer; top layers: one whole layer of the element that leaves)", "what_changes": "the reaction", "here": "2 P (top layer) → P₂(g) + a dimer vacancy, at the two atoms of one dimer (bare P and bare P)"}, {"series": "desorption of a group V dimer, as the top layers change (reaction: 2 P (top layer) → P₂(g) + a dimer vacancy; crystal: Ge; face: (001)-2×1; cover of the other sites: none; at the two atoms of one dimer (bare P and bare P))", "what_changes": "the top layers", "here": "one whole layer of the element that leaves"}], "method": {"slab": "The slab has 7 atomic layers, and was built at the bulk's r²SCAN+rVV10 lattice constants. Its lowest two layers are held, as is the underside's ending of H. The top's reconstruction and cover were chosen, and weren't tested against others. For this record DFT relaxed all but the 64 held atoms of the slab's 144 (Ge₉₆P₁₆H₃₂), in a periodic cell of 16.00 by 16.00 Å at 90° (2.56 nm²) that is 25 Å high.", "dft": "Plane-wave PAW DFT in our DFT code, with a cutoff of 510 eV (around which the plane waves fade out), the single k-point (0.25, 0.25), Gaussian smearing of 0.02 eV and a dipole correction. Each gas is one molecule in a box, at the same cutoff. Structures were converged on r²SCAN+rVV10's own forces, to 0.03 eV/Å unless a doubt says otherwise, by our optimiser, in which a learned potential only chooses the next point. Each energy is then a single point with a search for lower electronic states, magnetic ones included. The values in HSE06-D3(BJ), rev-vdW-DF2 and RPBE are such single points on r²SCAN+rVV10's structures, and not those methods' own minima or saddles. RPBE has no dispersion term, so can put a state that dispersion binds, as it does a large adsorbed molecule, far too high.", "search": "Paths were searched with the potential PET-MAD (PET-MAD-S 1.6, learned from r²SCAN without spin), with D3(BJ) added. From 1 choice of reacting atoms it relaxed 80 poses with the bonds half made, tried to climb from 1 of them to saddles, and drove the bonds from 10 other starts, and found 10 paths, repeats included. One of the lowest paths was then tried in DFT. A lower path, or another reaction altogether, may exist.", "zero_point_terms": "They are harmonic, from the vibrations of 16 atoms at and around the reacting bonds, with all the others held. Each is for r²SCAN+rVV10's own states, and needn't suit a method whose value is between others."}, "known_errors": ["This sort of step hasn't been checked against measurements. Where 17 of our saddles' energies from the gas were set against experiments, mostly for small molecules on silicon and metals, r²SCAN+rVV10 was off by 0.38 eV on average (70% of their mean size), and too low in 16. On the same structures the error was 0.30 eV (55%) in rev-vdW-DF2, 0.28 eV (51%) in RPBE.", "In 94 random steps of this kind, a second search with two to four times the tries found a path more than 0.1 eV lower, or one with no barrier, in 6, where barriers averaged 1.0 eV. Six slower ones hadn't ended, and neither search can find a mechanism that wasn't among its routes.", "On our structures, mostly of non-metals, VASP's single points repeated 133 of r²SCAN+rVV10's barriers to 0.008 eV on average (1% of their mean size), and 159 reaction energies to 0.012 eV (1%). A finer k-mesh moved such values by under 0.01 eV on average (under 1%), and by 0.17 eV at most.", "Energies are electronic ones, extrapolated to no smearing, with no zero-point, thermal or entropy terms and no spin–orbit coupling. They hold for this slab and coverage, and the slab's size wasn't varied for this case."], "doubts": ["The two atoms are the first to leave a perfect layer, and leave a vacancy in it. So these values needn't be those that are measured as a whole layer desorbs.", "Some of these results are doubtful; see the notes after them."], "reacting_bonds": {"site_and_mechanism": "the two atoms leave together", "bonds_to_break": ["P11–Ge23", "P11–Ge27", "P12–Ge28", "P12–Ge24"]}, "outcome": "No saddle was found. The atoms were dragged into the product's bonding, and fell out of it when they were let go. So as far as it was followed, the step needs only the rise to the products apart. The rest of the way to the gas wasn't calculated.", "values": [{"quantity": "rise with no saddle", "definition": "The energy of the products apart less that of the surface before the step. r²SCAN+rVV10 found no saddle on the way. The other methods didn't test for one.", "eV": {"r²SCAN+rVV10": 4.64, "HSE06-D3(BJ)": 4.93, "rev-vdW-DF2": 4.43, "RPBE": 3.78}, "agreement": "The slab's 3 methods with dispersion span 0.50 eV, or 11% of r²SCAN+rVV10's value.", "zero_point_term_to_add_eV": {"r²SCAN+rVV10": -0.06}}, {"quantity": "reaction energy", "definition": "The energy of the products apart less that of the surface before the step. It's negative where the step releases energy. The surface after is the lowest of 3 relaxed forms.", "eV": {"r²SCAN+rVV10": 4.64, "HSE06-D3(BJ)": 4.93, "rev-vdW-DF2": 4.43, "RPBE": 3.78}, "agreement": "The slab's 3 methods with dispersion agree on the sign, and span 0.50 eV, or 11% of r²SCAN+rVV10's value. RPBE, without dispersion, has the same sign as r²SCAN+rVV10.", "zero_point_term_to_add_eV": {"r²SCAN+rVV10": -0.06}}], "states": {"about": "All of these are r²SCAN+rVV10's, unless a key names another method. An atom's number is its place in the cell, and a bonded neighbour is any atom within about 1.3 times the sum of the covalent radii, which at a saddle can be a mere contact. Energies count from the surface before the step, with any arriving gas far away. Bader's charges are left out where their basins were doubtful, and on a slab with covalent bonds between like atoms, where their signs can mislead. Löwdin's are on another scale, and are too positive by the electrons that their orbitals miss, as their mean shows. Atoms' moments are Hirshfeld's. A slab's gap and edges are those of the whole thin slab at its k-points, surface states and underside included, so they aren't the material's own. Those points omit Γ, so they can overstate even the slab's gap, and serve only to compare states. Where a molecule has no bound empty level, its LUMO is a state of its box. The dipole is the whole cell's, and is positive where its positive end is on top.", "in_order": [{"state": "the surface before the step", "is": "a minimum", "energy_eV": 0.0, "lengths_Å": {"P11–Ge23": 2.47, "P11–Ge27": 2.47, "P12–Ge28": 2.47, "P12–Ge24": 2.47}, "bonded_neighbours_Å": {"P11": "P12 2.26, Ge23 2.47, Ge27 2.47", "P12": "P11 2.26, Ge24 2.47, Ge28 2.47", "Ge23": "Ge39 2.41, Ge38 2.53, P11 2.47, P7 2.47", "Ge24": "Ge39 2.41, Ge40 2.53, P12 2.47, P8 2.47", "Ge27": "Ge43 2.41, Ge42 2.53, P11 2.47, P15 2.47", "Ge28": "Ge43 2.41, Ge44 2.53, P12 2.47, P16 2.47"}, "loewdin_charges_e": {"P11": -0.04, "P12": -0.04, "Ge23": 0.14, "Ge24": 0.14, "Ge27": 0.14, "Ge28": 0.14, "mean of all atoms": 0.03}, "gap_eV": {"r²SCAN+rVV10": 1.05, "HSE06-D3(BJ)": 1.44}, "band_edges_from_the_vacuum_eV": {"r²SCAN+rVV10": {"highest_filled": -5.73, "lowest_empty": -4.68}, "HSE06-D3(BJ)": {"highest_filled": -5.92, "lowest_empty": -4.48}}, "dipole_e_Å": -1.3}, {"state": "the path's start", "is": "a minimum", "energy_eV": 0.0, "lengths_Å": {"P11–Ge23": 2.47, "P11–Ge27": 2.47, "P12–Ge28": 2.47, "P12–Ge24": 2.47}}, {"state": "the path's end", "is": "no minimum, but the point to which the atoms were dragged", "energy_eV": 4.2, "lengths_Å": {"P11–Ge23": 3.99, "P11–Ge27": 4.0, "P12–Ge28": 4.01, "P12–Ge24": 4.02}}, {"state": "the surface after the step", "is": "a minimum", "bonded_neighbours_Å": {"Ge23": "P7 2.39, Ge39 2.43, Ge38 2.51", "Ge24": "P8 2.39, Ge39 2.43, Ge40 2.51", "Ge27": "P15 2.39, Ge43 2.43, Ge42 2.51", "Ge28": "P16 2.39, Ge43 2.43, Ge44 2.51"}, "loewdin_charges_e": {"Ge23": 0.06, "Ge24": 0.06, "Ge27": 0.06, "Ge28": 0.06, "mean of all atoms": 0.03}, "moments_muB": {"cell": 0.0, "Ge28": 0.48, "Ge23": 0.47, "Ge24": -0.47, "Ge27": -0.47}, "gap_eV": {"r²SCAN+rVV10": 0.69, "HSE06-D3(BJ)": 1.0}, "band_edges_from_the_vacuum_eV": {"r²SCAN+rVV10": {"highest_filled": -5.52, "lowest_empty": -4.83}, "HSE06-D3(BJ)": {"highest_filled": -5.68, "lowest_empty": -4.68}}, "dipole_e_Å": -1.19}, {"state": "the leaving gas", "is": "a molecule of P₂", "bonded_neighbours_Å": {"P11": "P12 1.89", "P12": "P11 1.89"}, "loewdin_charges_e": {"P11": 0.09, "P12": 0.09, "mean of all atoms": 0.09}, "homo_lumo_gap_eV": {"r²SCAN+rVV10": 4.07, "HSE06-D3(BJ)": 4.73}}]}, "structures": {"about": "Positions in Å of the reacting groups and the atoms that hold them, with the vacuum along +z. The slab is periodic in its plane, so two bonded atoms may be printed a cell apart. The minima and saddles are r²SCAN+rVV10's.", "the path's start": "P7 8.87 4.00 15.36; P8 11.13 4.00 15.36; P11 8.87 8.00 15.36; P12 11.13 8.00 15.36; P15 8.87 12.00 15.36; P16 11.13 12.00 15.36; Ge23 8.24 6.00 14.05; Ge24 11.76 6.00 14.05; Ge27 8.24 10.00 14.05; Ge28 11.76 10.00 14.05; Ge38 6.00 6.00 12.87; Ge39 10.00 6.00 12.41; Ge40 14.00 6.00 12.87; Ge42 6.00 10.00 12.87; Ge43 10.00 10.00 12.41; Ge44 14.00 10.00 12.87", "the surface after the step": "P7 8.85 3.81 15.36; P8 11.15 3.81 15.36; P15 8.85 12.19 15.36; P16 11.15 12.19 15.36; Ge23 8.14 5.74 14.13; Ge24 11.87 5.73 14.12; Ge27 8.13 10.27 14.13; Ge28 11.86 10.28 14.12; Ge38 5.98 5.94 12.86; Ge39 10.00 6.03 12.60; Ge40 14.03 5.94 12.86; Ge42 5.98 10.06 12.86; Ge43 10.00 9.97 12.60; Ge44 14.03 10.06 12.86"}, "notes_on_the_results": {"doubts": ["The program warned of the electronic state or energy of the path's end (changed order)."]}, "run_times": ["relaxations with the learned potential PET-MAD and D3(BJ) (144 atoms): 43 s on 8 vCPUs (AMD EPYC).", "r²SCAN+rVV10 relaxation in our DFT code, with the learned potential PET-MAD choosing the steps, 5 runs (142 to 144 atoms): 83 to 712 s each on 16 vCPUs (AMD EPYC).", "r²SCAN+rVV10 single point in our DFT code, with a search for lower electronic states, 8 runs (142 to 144 atoms): 187 to 1,143 s each on 16 vCPUs (AMD EPYC, Intel Xeon).", "search for the step's paths with the learned potential PET-MAD and D3(BJ) (144 atoms): 244 s on 16 vCPUs (Intel Xeon).", "r²SCAN+rVV10 search for saddles and their ends in our DFT code, with the learned potential PET-MAD choosing the steps (144 atoms): 5,925 s on 16 vCPUs (AMD EPYC).", "r²SCAN+rVV10 relaxation of a molecule in our DFT code, with the learned potential PET-MAD choosing the steps (2 atoms): 20 s on 8 vCPUs (AMD EPYC).", "r²SCAN+rVV10 single point of a molecule in our DFT code, with a search for lower electronic states (2 atoms): 24 s on 8 vCPUs (AMD EPYC).", "rev-vdW-DF2 single point of a molecule in our DFT code, with a search for lower electronic states (2 atoms): 16 s on 8 vCPUs (AMD EPYC).", "RPBE single point of a molecule in our DFT code, with a search for lower electronic states (2 atoms): 9 s on 8 vCPUs (AMD EPYC).", "HSE06-D3(BJ) single point of a molecule in our DFT code, with a search for lower electronic states (2 atoms): 17 s on 8 vCPUs (AMD EPYC).", "rev-vdW-DF2 single point in our DFT code, with a search for lower electronic states, 2 runs (142 to 144 atoms): 192 to 614 s each on 16 vCPUs (AMD EPYC).", "RPBE single point in our DFT code, with a search for lower electronic states, 2 runs (142 to 144 atoms): 160 to 459 s each on 16 vCPUs (AMD EPYC).", "HSE06-D3(BJ) single point in our DFT code, with a search for lower electronic states (144 atoms): 35 s on one H200.", "HSE06-D3(BJ) single point in our DFT code, with a search for lower electronic states (142 atoms): 34 s on one H100.", "r²SCAN+rVV10 force constants by finite differences in our DFT code, 2 runs (142 to 144 atoms): 2,848 to 9,600 s each on 16 vCPUs (AMD EPYC).", "r²SCAN+rVV10 force constants by finite differences in our DFT code (2 atoms): 31 s on 8 vCPUs (AMD EPYC)."]}